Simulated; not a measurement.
{"formula": "C16H10N4O2", "space_group": "P-1", "property": "effective masses", "method": {"name": "r²SCAN+rVV10 without spin–orbit coupling or phonons, as the bare bands' conductivity masses, averaged over each edge's carriers at 300 K", "program": "The DFT code and BoltzTraP2 26.3.1"}, "notes": ["A carrier's mass is the harmonic mean over directions.", "The distance to the next band is the least at one k-point, among the states within 0.1 eV of the edge.", "A density-of-states mass gives the effective density of states at 300 K, and can lie under the conductivity mass where a band isn't parabolic.", "Values are capped at 50 mₑ. A heavier mass is only rough, and the interpolation's noise can make it far too light.", "Coordinates of k are in the reciprocal axes of the conventional cell.", "The remaining notes are on the crystal's structure and ground state.", "In a crystal of molecules, the gap in r²SCAN+rVV10 was typically 35 to 45% narrower than by G₀W₀ in our tests."], "structure": {"cell": {"a": 7.29, "b": 7.567, "c": 11.962, "alpha": 75.01, "beta": 83.36, "gamma": 80.7}, "sites": [["C", "2i", 0.0348, 0.4505, 0.1482], ["C", "2i", 0.0421, 0.6945, 0.8711], ["C", "2i", 0.0812, 0.1727, 0.0876], ["C", "2i", 0.1473, 0.2883, 0.4674], ["C", "2i", 0.2101, 0.0987, 0.4679], ["C", "2i", 0.2217, 0.992, 0.3873], ["C", "2i", 0.2265, 0.4646, 0.127], ["C", "2i", 0.2266, 0.3412, 0.7791], ["C", "2i", 0.2459, 0.6347, 0.1532], ["C", "2i", 0.2648, 0.1524, 0.7496], ["C", "2i", 0.2701, 0.0174, 0.5796], ["C", "2i", 0.2733, 0.1823, 0.0678], ["C", "2i", 0.2933, 0.8069, 0.4217], ["C", "2i", 0.3441, 0.8325, 0.6145], ["C", "2i", 0.3484, 0.3274, 0.0873], ["C", "2i", 0.3533, 0.729, 0.5333], ["H", "2i", 0.0276, 0.0561, 0.0729], ["H", "2i", 0.0876, 0.3986, 0.3989], ["H", "2i", 0.1893, 0.7043, 0.855], ["H", "2i", 0.1753, 0.0515, 0.301], ["H", "2i", 0.3018, 0.7197, 0.3617], ["H", "2i", 0.3635, 0.0737, 0.0368], ["H", "2i", 0.3719, 0.6948, 0.1488], ["H", "2i", 0.3934, 0.7723, 0.6996], ["H", "2i", 0.4071, 0.5835, 0.5578], ["H", "2i", 0.4969, 0.334, 0.073], ["O", "2i", 0.3248, 0.0148, 0.8202], ["O", "2i", 0.3525, 0.4278, 0.7797], ["N", "2i", 0.0447, 0.3939, 0.8137], ["N", "2i", 0.0864, 0.7173, 0.1883], ["N", "2i", 0.1646, 0.3234, 0.5668], ["N", "2i", 0.2393, 0.1582, 0.6371]], "relaxed_in": "r²SCAN+rVV10", "starting_structure": "a measured one from the Crystallography Open Database"}, "values": {"electron_mass_mₑ": 8.1, "electron_masses_by_direction_mₑ": {"at 19° from the normal to the ac plane": 4.2, "at 17° from a": 13, "at 6° from the normal to the ab plane": 17}, "electron_density_of_states_mass_mₑ": 8.9, "effective_density_of_conduction_states_at_300_K_per_cm3": 6.7e+20, "conduction_bottom_at": "near k = (0.2, 0.08, −0.39)", "distance_to_the_next_conduction_band_eV": 0.0, "hole_mass_mₑ": 15, "hole_masses_by_direction_mₑ": {"at 3° from a": 5.8, "at 12° from b": 32, "normal to the ab plane": "over 50"}, "hole_density_of_states_mass_mₑ": 11, "effective_density_of_valence_states_at_300_K_per_cm3": 9.3e+20, "valence_top_at": "zone-boundary point k = (0.5, 0.5, 0.5)", "distance_to_the_next_valence_band_eV": 0.01}, "ground_state": {"method": "r²SCAN+rVV10", "program": "dft", "energy_above_hull_meV_per_atom": 279, "magnetic_order": "none"}, "notes_on_the_results": {"notes": ["Holes, whose edge lies at the zone-boundary point k = (0.5, 0.5, 0.5): 5.82 mₑ at 3° from a, 32.2 at 12° from b and 1300 normal to the ab plane, with a harmonic mean of 14.7. Their density-of-states mass, with all bands and valleys, is 11.1 mₑ. At the edge's own wavevector, the next band lies 0.10 eV lower. Among the states within 0.1 eV of the edge, that vertical distance falls to about 0.01 eV."], "on_the_method": {"known_error": "We have no test on crystals of molecules or on bands as narrow as its electrons' and holes', whose masses depend strongly on the functional, and whose real carriers often hop as small polarons."}}, "run_times": {"this_property": ["r²SCAN+rVV10 single point with band energies, 5 runs (64 atoms, 18 k-points): from 16 s (bands at 1 k-point) to 2.0 min (bands at 320 k-points) on 16 vCPUs (Intel Xeon), summing to 6.2 min.", "BoltzTraP2, band interpolation and Boltzmann transport (64 atoms, 9 bands, 306 irreducible k-points): 4 s on 4 vCPUs (Intel Xeon).", "Together these used 99 vCPU-minutes."]}}